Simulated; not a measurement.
{"formula": "KCuCdF6", "space_group": "Imma", "property": "orbital make-up of the electronic states", "method": {"name": "r²SCAN, with Löwdin's projections of the states", "program": "our DFT code", "known_error": "In our tests on 61 crystals, our DFT code and VASP agreed within 0.05 eV on a centre and 1 point on a share nine times in ten, but another choice of orbitals often changes a share by 10 to 60% of itself, and typically moves a centre by 0.1 eV, or by 0.3 for an early metal's d and 0.7 for a metal's p."}, "notes": ["Our DFT code projects the states on free atoms' orbitals, made orthogonal by Löwdin's method, and our own script averages over energy, so counts and shares are approximate.", "A shell's centre is the mean energy of the middle 80% of its filled states, over all its element's atoms, and its marks are the means around their 10% and 90% points. Its count includes its share of the bonds, so a formally empty shell has one too.", "What a shell has below the lowest energy that is counted, as in the 2s bands of N, O and F, is left out, so its count can be short.", "In our tests against measurement (in arXiv:1505.05245 and arXiv:2007.11150), r²SCAN put the d states of Zn and Cd 1.6 to 3.2 eV too high.", "Energies are from the valence-band top, and states are counted down to −12 eV, or −17 for K 3p and Cd 4d. A shell may have gaps between its marks, so its centre is a mean and needn't be a level. Weight in a distant band can pull a mark far out, and the centre too.", "The shares of the highest filled and the lowest empty state are means over any states that are degenerate with them. Those within 0.3 eV can differ, since a flatter band nearby can outweigh that state.", "The rest of the states lies in shells that aren't named, such as most elements' outer s, or in no orbital, as between the atoms. Most metals' empty p shells aren't projected on, so their neighbours' counts and shares take in part of that weight.", "The remaining notes are on the crystal's structure and ground state.", "r²SCAN can choose the wrong magnetic order, or give one to a crystal that really has none."], "caution": "The crystal's structure or ground state is in some doubt; see the notes after the results.", "values": {"filled_shells": {"K 3p": {"electrons_per_atom": 6.0, "centre_eV": -9.9, "lower_mark_eV": -9.9, "upper_mark_eV": -9.8}, "Cu 3d": {"electrons_per_atom": 8.7, "centre_eV": -3.45, "lower_mark_eV": -5.7, "upper_mark_eV": -1.0}, "Cd 4d": {"electrons_per_atom": 10.0, "centre_eV": -5.17, "lower_mark_eV": -5.8, "upper_mark_eV": -3.0}, "F 2p": {"electrons_per_atom": 5.7, "centre_eV": -2.18, "lower_mark_eV": -5.1, "upper_mark_eV": -0.8}}, "shares_within_0.3_eV_of_the_valence_band_top_percent": {"F 2p": 72, "Cu 3d": 25, "Cd 4d": 2, "the rest": 2}, "shares_within_0.3_eV_of_the_conduction_band_bottom_percent": {"Cu 3d": 60, "F 2p": 37, "the rest": 3}, "shares_of_the_highest_filled_state_percent": {"F 2p": 72, "Cu 3d": 22, "Cd 4d": 5, "the rest": 1}, "shares_of_the_lowest_empty_state_percent": {"Cu 3d": 62, "F 2p": 34, "the rest": 3}}, "structure": {"cell": {"a": 7.309, "b": 7.171, "c": 9.865}, "sites": [["K", "4e", 0, 0.25, 0.6559], ["Cu", "4a", 0, 0, 0], ["Cd", "4c", 0.25, 0.25, 0.25], ["F", "4e", 0, 0.25, 0.0555], ["F", "4e", 0, 0.25, 0.3656], ["F", "16j", 0.1804, 0.0307, 0.8672]], "relaxed_in": "r²SCAN", "starting_structure": "a calculated one from the Alexandria database"}, "ground_state": {"method": "r²SCAN", "program": "our DFT code", "energy_above_hull_meV_per_atom": 14, "magnetic_order": "antiferromagnetic"}, "notes_on_the_results": {"notes": ["The highest energy at which K 3p holds most of the states is −9.79 eV, and the next band begins 2.70 eV above that.", "The remaining notes are on the crystal's structure and ground state.", "Without a U, the gap in r²SCAN of a compound with moments on an open d shell can be several times too narrow."]}, "run_times": {"this_property": ["Our DFT code, r²SCAN single point with density of states (18 atoms, 5×5×5 k-mesh, 11×11×11 k-mesh for the density of states, spin-polarised): 3.4 min on 16 vCPUs (Intel Xeon)."]}}